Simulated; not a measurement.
{"material": "amorphous Mg₂Ta₂O₇ on 4H-SiC", "family": "amorphous insulators on GaN and silicon carbide", "design": {"channel": "4H-SiC", "host": "Ta", "guest": "Mg", "share": 0.5, "nitrogen": 0}, "what": "one periodic stack of amorphous Mg₂Ta₂O₇ and 4H-SiC(0001), with two interfaces", "formula": "Mg18Ta18C120H24O75Si120", "method": "Quenched from the melt with the learned potential PET-MAD, and partly relaxed in r²SCAN with the channel's inner planes held. The barriers use this stack's line-up, HSE06 edges for the channel, and dielectric-dependent PBE0 edges for the vibrating glass. The channel is two mirrored halves, whose backs are capped with hydrogen and face each other across a gap.", "check_against_measurements": {"summary": "Barriers for holes were compared with 18 photoemission values from three groups, mostly of simple oxides on GaN. A change of insulator within one group's values was 0.63 eV off, against 1.03 eV for predicting no change, but among the metal oxides alone it was hardly better than predicting no change. Barriers for electrons failed the same check (1.6 eV off, no better than no change), and oxynitrides, the interface's own dipole and the other properties are unchecked.", "properties": {"barrier for holes": {"bar": "missed, with an error in a change of 0.63 eV, where 0.5 was allowed and predicting no change gives 1.03", "least_change_taken_as_resolved": "0.65 eV"}}, "failed": {"barrier for electrons": "an error in a change of 1.63 eV, against a bar of 0.50 and 1.60 for predicting no change"}}, "known_limit": "Against 12 measured cases on GaN and SiC, ten of this method's conduction edges were within about 0.8 eV, as often high as low. MgO's was about 3 eV too low, and that of an oxide of Al and Ti 1.5 eV too high. So a change in the barrier for electrons between insulators was no better than predicting none.", "caveats": ["By our own rule, a cell is partly crystallised if its cations' strongest Bragg peak is over half a perfect crystal's. Glassy ones have 0.15 to 0.4 of it, and some lie between.", "The hybrid's gaps of these glasses can miss those of real films by about 2 eV either way. Silica's is 9.9 eV against a measured 8.9 (Afanas'ev and Stesmans, 2000), and MgO's barriers on GaN are 2.3 eV for holes and 0.1 for electrons, against a measured 1.2 and 2.8 (Supardan and colleagues, 2019)."], "quench_ps": 14.1, "partly_crystallised": false, "strongest_bragg_peak_of_the_cations": 0.216, "barriers_ev": {"electrons": 0.338, "holes": 2.818}, "r2scan_gap_at_one_k_point_ev": 2.42, "largest_force_left_ev_angstrom": 0.078, "structure_from_learned_potential": {"lattice_angstrom": [[9.228, 5.328, 0.0], [-9.228, 5.328, 0.0], [0.0, 0.0, 43.873]], "sites_fractional": [["Si", 0.0003, 0.5023, 0.624], ["Si", 0.1645, 0.8358, 0.6234], ["Si", 0.997, 0.9987, 0.6271], ["Si", 0.1702, 0.3354, 0.626], ["Si", 0.331, 0.6678, 0.6225], ["Si", 0.331, 0.1663, 0.6269], ["Si", 0.4963, 0.5014, 0.6255], ["Si", 0.6653, 0.8332, 0.6239], ["Si", 0.4992, 0.0013, 0.6236], ["Si", 0.663, 0.3312, 0.6244], ["Si", 0.8301, 0.6659, 0.6262], ["Si", 0.8287, 0.1668, 0.6247], ["C", 0.1654, 0.6686, 0.6094], ["C", 0.3325, 0.001, 0.6103], ["C", 0.1646, 0.1667, 0.6117], ["C", 0.3324, 0.5016, 0.61], ["C", 0.499, 0.8342, 0.6098], ["C", 0.4978, 0.335, 0.6112], ["C", 0.6643, 0.6661, 0.6107], ["C", 0.8312, 0.0008, 0.6109], ["C", 0.6639, 0.167, 0.6095], ["C", 0.8313, 0.4994, 0.6111], ["C", 0.9967, 0.8323, 0.6107], ["C", 0.0004, 0.3337, 0.6118], ["Si", 0.1663, 0.6671, 0.5667], ["Si", 0.3331, 0.0006, 0.5673], ["Si", 0.1662, 0.1665, 0.5683], ["Si", 0.3332, 0.4998, 0.5671], ["Si", 0.5, 0.8336, 0.5669], ["Si", 0.4993, 0.3336, 0.5679], ["Si", 0.6663, 0.6664, 0.5676], ["Si", 0.8333, 0.0002, 0.5677], ["Si", 0.666, 0.1667, 0.5669], ["Si", 0.8329, 0.5001, 0.5676], ["Si", 0.9992, 0.8332, 0.5677], ["Si", 0.0003, 0.333, 0.5679], ["C", 0.1667, 0.5, 0.553], ["C", 0.3333, 0.8333, 0.553], ["C", 0.1667, 1.0, 0.553], ["C", 0.3333, 0.3333, 0.553], ["C", 0.5, 0.6667, 0.553], ["C", 0.5, 0.1667, 0.553], ["C", 0.6667, 0.5, 0.553], ["C", 0.8333, 0.8333, 0.553], ["C", 0.6667, 1.0, 0.553], ["C", 0.8333, 0.3333, 0.553], ["C", 0.0, 0.6667, 0.553], ["C", 0.0, 0.1667, 0.553], ["Si", 0.1667, 0.5, 0.5099], ["Si", 0.3333, 0.8333, 0.5099], ["Si", 0.1667, 1.0, 0.5099], ["Si", 0.3333, 0.3333, 0.5099], ["Si", 0.5, 0.6667, 0.5099], ["Si", 0.5, 0.1667, 0.5099], ["Si", 0.6667, 0.5, 0.5099], ["Si", 0.8333, 0.8333, 0.5099], ["Si", 0.6667, 1.0, 0.5099], ["Si", 0.8333, 0.3333, 0.5099], ["Si", 0.0, 0.6667, 0.5099], ["Si", 0.0, 0.1667, 0.5099], ["C", 0.1667, 0.6667, 0.4955], ["C", 0.3333, 0.0, 0.4955], ["C", 0.1667, 0.1667, 0.4955], ["C", 0.3333, 0.5, 0.4955], ["C", 0.5, 0.8333, 0.4955], ["C", 0.5, 0.3333, 0.4955], ["C", 0.6667, 0.6667, 0.4955], ["C", 0.8333, 0.0, 0.4955], ["C", 0.6667, 0.1667, 0.4955], ["C", 0.8333, 0.5, 0.4955], ["C", 0.0, 0.8333, 0.4955], ["C", 0.0, 0.3333, 0.4955], ["Si", 0.1667, 0.6667, 0.4524], ["Si", 0.3333, 0.0, 0.4524], ["Si", 0.1667, 0.1667, 0.4524], ["Si", 0.3333, 0.5, 0.4524], ["Si", 0.5, 0.8333, 0.4524], ["Si", 0.5, 0.3333, 0.4524], ["Si", 0.6667, 0.6667, 0.4524], ["Si", 0.8333, 0.0, 0.4524], ["Si", 0.6667, 0.1667, 0.4524], ["Si", 0.8333, 0.5, 0.4524], ["Si", 0.0, 0.8333, 0.4524], ["Si", 0.0, 0.3333, 0.4524], ["C", 1.0, 0.5, 0.4382], ["C", 0.1667, 0.8333, 0.4382], ["C", 0.0, 0.0, 0.4382], ["C", 0.1667, 0.3333, 0.4382], ["C", 0.3333, 0.6667, 0.4382], ["C", 0.3333, 0.1667, 0.4382], ["C", 0.5, 0.5, 0.4382], ["C", 0.6667, 0.8333, 0.4382], ["C", 0.5, 1.0, 0.4382], ["C", 0.6667, 0.3333, 0.4382], ["C", 0.8333, 0.6667, 0.4382], ["C", 0.8333, 0.1667, 0.4382], ["Si", 1.0, 0.5, 0.3951], ["Si", 0.1667, 0.8333, 0.3951], ["Si", 0.0, 0.0, 0.3951], ["Si", 0.1667, 0.3333, 0.3951], ["Si", 0.3333, 0.6667, 0.3951], ["Si", 0.3333, 0.1667, 0.3951], ["Si", 0.5, 0.5, 0.3951], ["Si", 0.6667, 0.8333, 0.3951], ["Si", 0.5, 1.0, 0.3951], ["Si", 0.6667, 0.3333, 0.3951], ["Si", 0.8333, 0.6667, 0.3951], ["Si", 0.8333, 0.1667, 0.3951], ["C", 0.1667, 0.6667, 0.3807], ["C", 0.3333, 0.0, 0.3807], ["C", 0.1667, 0.1667, 0.3807], ["C", 0.3333, 0.5, 0.3807], ["C", 0.5, 0.8333, 0.3807], ["C", 0.5, 0.3333, 0.3807], ["C", 0.6667, 0.6667, 0.3807], ["C", 0.8333, 0.0, 0.3807], ["C", 0.6667, 0.1667, 0.3807], ["C", 0.8333, 0.5, 0.3807], ["C", 0.0, 0.8333, 0.3807], ["C", 0.0, 0.3333, 0.3807], ["H", 0.1667, 0.6667, 0.3563], ["H", 0.3333, 0.0, 0.3563], ["H", 0.1667, 0.1667, 0.3563], ["H", 0.3333, 0.5, 0.3563], ["H", 0.5, 0.8333, 0.3563], ["H", 0.5, 0.3333, 0.3563], ["H", 0.6667, 0.6667, 0.3563], ["H", 0.8333, 0.0, 0.3563], ["H", 0.6667, 0.1667, 0.3563], ["H", 0.8333, 0.5, 0.3563], ["H", 0.0, 0.8333, 0.3563], ["H", 0.0, 0.3333, 0.3563], ["Si", 0.9997, 0.5041, 0.0001], ["Si", 0.1637, 0.8347, 0.9992], ["Si", 0.0003, 0.0066, 0.9984], ["Si", 0.1707, 0.3389, 0.9983], ["Si", 0.3346, 0.671, 0.9981], ["Si", 0.3338, 0.1689, 0.9996], ["Si", 0.5033, 0.5063, 0.0005], ["Si", 0.6637, 0.8345, 0.0005], ["Si", 0.5019, 0.0018, 0.0005], ["Si", 0.6669, 0.3336, 0.9998], ["Si", 0.8307, 0.6703, 0.0007], ["Si", 0.8345, 0.1727, 0.9995], ["C", 0.1673, 0.6696, 0.0136], ["C", 0.3326, 0.0014, 0.0137], ["C", 0.1676, 0.1709, 0.0136], ["C", 0.3347, 0.5041, 0.0135], ["C", 0.4989, 0.834, 0.0146], ["C", 0.5009, 0.3362, 0.0136], ["C", 0.667, 0.6706, 0.0152], ["C", 0.8324, 0.0034, 0.0129], ["C", 0.6682, 0.1697, 0.0148], ["C", 0.8323, 0.5029, 0.014], ["C", 0.9982, 0.8376, 0.0138], ["C", 0.0029, 0.3377, 0.0137], ["Si", 0.1671, 0.6673, 0.057], ["Si", 0.3329, 0.0, 0.057], ["Si", 0.1668, 0.1675, 0.0569], ["Si", 0.3332, 0.5006, 0.0569], ["Si", 0.4994, 0.833, 0.0574], ["Si", 0.5, 0.3336, 0.0571], ["Si", 0.6667, 0.6674, 0.0579], ["Si", 0.8333, 0.0007, 0.0569], ["Si", 0.6671, 0.1672, 0.0575], ["Si", 0.8331, 0.5004, 0.0574], ["Si", 0.9998, 0.8344, 0.0571], ["Si", 0.0009, 0.3341, 0.057], ["C", 0.1667, 0.5, 0.0716], ["C", 0.3333, 0.8333, 0.0716], ["C", 0.1667, 1.0, 0.0716], ["C", 0.3333, 0.3333, 0.0716], ["C", 0.5, 0.6667, 0.0716], ["C", 0.5, 0.1667, 0.0716], ["C", 0.6667, 0.5, 0.0716], ["C", 0.8333, 0.8333, 0.0716], ["C", 0.6667, 1.0, 0.0716], ["C", 0.8333, 0.3333, 0.0716], ["C", 0.0, 0.6667, 0.0716], ["C", 0.0, 0.1667, 0.0716], ["Si", 0.1667, 0.5, 0.1148], ["Si", 0.3333, 0.8333, 0.1148], ["Si", 0.1667, 1.0, 0.1148], ["Si", 0.3333, 0.3333, 0.1148], ["Si", 0.5, 0.6667, 0.1148], ["Si", 0.5, 0.1667, 0.1148], ["Si", 0.6667, 0.5, 0.1148], ["Si", 0.8333, 0.8333, 0.1148], ["Si", 0.6667, 1.0, 0.1148], ["Si", 0.8333, 0.3333, 0.1148], ["Si", 0.0, 0.6667, 0.1148], ["Si", 0.0, 0.1667, 0.1148], ["C", 0.1667, 0.6667, 0.1292], ["C", 0.3333, 0.0, 0.1292], ["C", 0.1667, 0.1667, 0.1292], ["C", 0.3333, 0.5, 0.1292], ["C", 0.5, 0.8333, 0.1292], ["C", 0.5, 0.3333, 0.1292], ["C", 0.6667, 0.6667, 0.1292], ["C", 0.8333, 0.0, 0.1292], ["C", 0.6667, 0.1667, 0.1292], ["C", 0.8333, 0.5, 0.1292], ["C", 0.0, 0.8333, 0.1292], ["C", 0.0, 0.3333, 0.1292], ["Si", 0.1667, 0.6667, 0.1722], ["Si", 0.3333, 0.0, 0.1722], ["Si", 0.1667, 0.1667, 0.1722], ["Si", 0.3333, 0.5, 0.1722], ["Si", 0.5, 0.8333, 0.1722], ["Si", 0.5, 0.3333, 0.1722], ["Si", 0.6667, 0.6667, 0.1722], ["Si", 0.8333, 0.0, 0.1722], ["Si", 0.6667, 0.1667, 0.1722], ["Si", 0.8333, 0.5, 0.1722], ["Si", 0.0, 0.8333, 0.1722], ["Si", 0.0, 0.3333, 0.1722], ["C", 1.0, 0.5, 0.1864], ["C", 0.1667, 0.8333, 0.1864], ["C", 0.0, 0.0, 0.1864], ["C", 0.1667, 0.3333, 0.1864], ["C", 0.3333, 0.6667, 0.1864], ["C", 0.3333, 0.1667, 0.1864], ["C", 0.5, 0.5, 0.1864], ["C", 0.6667, 0.8333, 0.1864], ["C", 0.5, 1.0, 0.1864], ["C", 0.6667, 0.3333, 0.1864], ["C", 0.8333, 0.6667, 0.1864], ["C", 0.8333, 0.1667, 0.1864], ["Si", 1.0, 0.5, 0.2296], ["Si", 0.1667, 0.8333, 0.2296], ["Si", 0.0, 0.0, 0.2296], ["Si", 0.1667, 0.3333, 0.2296], ["Si", 0.3333, 0.6667, 0.2296], ["Si", 0.3333, 0.1667, 0.2296], ["Si", 0.5, 0.5, 0.2296], ["Si", 0.6667, 0.8333, 0.2296], ["Si", 0.5, 1.0, 0.2296], ["Si", 0.6667, 0.3333, 0.2296], ["Si", 0.8333, 0.6667, 0.2296], ["Si", 0.8333, 0.1667, 0.2296], ["C", 0.1667, 0.6667, 0.2439], ["C", 0.3333, 0.0, 0.2439], ["C", 0.1667, 0.1667, 0.2439], ["C", 0.3333, 0.5, 0.2439], ["C", 0.5, 0.8333, 0.2439], ["C", 0.5, 0.3333, 0.2439], ["C", 0.6667, 0.6667, 0.2439], ["C", 0.8333, 0.0, 0.2439], ["C", 0.6667, 0.1667, 0.2439], ["C", 0.8333, 0.5, 0.2439], ["C", 0.0, 0.8333, 0.2439], ["C", 0.0, 0.3333, 0.2439], ["H", 0.1667, 0.6667, 0.2683], ["H", 0.3333, 0.0, 0.2683], ["H", 0.1667, 0.1667, 0.2683], ["H", 0.3333, 0.5, 0.2683], ["H", 0.5, 0.8333, 0.2683], ["H", 0.5, 0.3333, 0.2683], ["H", 0.6667, 0.6667, 0.2683], ["H", 0.8333, 0.0, 0.2683], ["H", 0.6667, 0.1667, 0.2683], ["H", 0.8333, 0.5, 0.2683], ["H", 0.0, 0.8333, 0.2683], ["H", 0.0, 0.3333, 0.2683], ["O", 0.4231, 0.949, 0.9093], ["O", 0.8534, 0.7783, 0.9085], ["Mg", 0.7874, 0.0331, 0.7429], ["Mg", 0.6623, 0.4932, 0.6888], ["O", 0.9152, 0.971, 0.7245], ["Mg", 0.1647, 0.0035, 0.942], ["O", 0.1794, 0.3469, 0.9602], ["Ta", 0.9464, 0.7443, 0.8205], ["O", 0.7995, 0.6862, 0.7899], ["O", 0.37, 0.2993, 0.7925], ["O", 0.7617, 0.3859, 0.8185], ["Ta", 0.6411, 0.0053, 0.8129], ["O", 0.4889, 0.5873, 0.7749], ["O", 0.0218, 0.5272, 0.6611], ["O", 0.2529, 0.0655, 0.7309], ["O", 0.8472, 0.1905, 0.962], ["O", 0.981, 0.9817, 0.663], ["O", 0.3326, 0.1579, 0.663], ["O", 0.5124, 0.0006, 0.9641], ["Ta", 0.3194, 0.4332, 0.8093], ["O", 0.3281, 0.8141, 0.7718], ["O", 0.2831, 0.1073, 0.85], ["O", 0.0002, 0.358, 0.9128], ["O", 0.168, 0.5119, 0.7095], ["O", 0.233, 0.7974, 0.849], ["Mg", 0.8446, 0.8279, 0.6892], ["O", 0.6943, 0.9477, 0.8528], ["Mg", 0.151, 0.0829, 0.8169], ["Mg", 0.5499, 0.2924, 0.8114], ["Ta", 0.818, 0.3295, 0.9321], ["O", 0.9067, 0.6352, 0.8559], ["O", 0.2292, 0.5486, 0.7997], ["O", 0.8133, 0.6585, 0.6632], ["Mg", 0.0757, 0.2923, 0.8746], ["O", 0.5277, 0.1589, 0.714], ["O", 0.4886, 0.504, 0.6635], ["O", 0.9557, 0.9163, 0.8415], ["Ta", 0.104, 0.1037, 0.7376], ["Ta", 0.9731, 0.4316, 0.7275], ["O", 0.8273, 0.492, 0.9101], ["O", 0.6447, 0.9233, 0.7746], ["O", 0.3346, 0.1696, 0.9619], ["Ta", 0.8372, 0.9012, 0.8773], ["O", 0.6869, 0.1875, 0.9093], ["Mg", 0.3389, 0.0282, 0.692], ["Mg", 0.5047, 0.1322, 0.9343], ["O", 0.168, 0.8314, 0.6615], ["O", 0.3308, 0.6769, 0.6607], ["Mg", 0.1675, 0.5232, 0.9373], ["Ta", 0.2487, 0.8358, 0.891], ["Mg", 0.9789, 0.5233, 0.8801], ["Ta", 0.9234, 0.3837, 0.8121], ["Ta", 0.3318, 0.4523, 0.6969], ["O", 0.3346, 0.8367, 0.7058], ["Ta", 0.5189, 0.7344, 0.8616], ["Ta", 0.5047, 0.8329, 0.6882], ["Mg", 0.4597, 0.7471, 0.7591], ["O", 0.4572, 0.8035, 0.8252], ["Ta", 0.6521, 0.5766, 0.7606], ["O", 0.1303, 0.8726, 0.8043], ["Mg", 0.7054, 0.5377, 0.8754], ["O", 0.6398, 0.985, 0.7115], ["O", 0.544, 0.3809, 0.8513], ["O", 0.6894, 0.7069, 0.8569], ["O", 0.6494, 0.8258, 0.662], ["O", 0.5679, 0.5356, 0.908], ["O", 0.1223, 0.6555, 0.9098], ["O", 0.6499, 0.8175, 0.9626], ["O", 0.9936, 0.5082, 0.9625], ["O", 0.4364, 0.2318, 0.9087], ["O", 0.1497, 0.9279, 0.9016], ["Mg", 0.9999, 0.1809, 0.9369], ["O", 0.6708, 0.3201, 0.9624], ["O", 0.6593, 0.3215, 0.6621], ["O", 0.0091, 0.0239, 0.961], ["O", 0.1742, 0.286, 0.8329], ["O", 0.6202, 0.3921, 0.7662], ["O", 0.7272, 0.6565, 0.7229], ["O", 0.0281, 0.6396, 0.7196], ["O", 0.0236, 0.61, 0.8055], ["O", 0.4231, 0.5447, 0.842], ["O", 0.9511, 0.0875, 0.8932], ["O", 0.5068, 0.9975, 0.6617], ["O", 0.4524, 0.6657, 0.7136], ["O", 0.8315, 0.1726, 0.8079], ["Mg", 0.9784, 0.6728, 0.9374], ["Ta", 0.3718, 0.2686, 0.8734], ["O", 0.7921, 0.4026, 0.7104], ["O", 0.0089, 0.4075, 0.8505], ["O", 0.2543, 0.3285, 0.8964], ["O", 0.8083, 0.1732, 0.6614], ["O", 0.978, 0.4104, 0.7681], ["Ta", 0.6979, 0.2036, 0.6935], ["Mg", 0.3761, 0.357, 0.9361], ["Mg", 0.4973, 0.8473, 0.9359], ["O", 0.3727, 0.6962, 0.8885], ["O", 0.1438, 0.8312, 0.9622], ["O", 0.1894, 0.2952, 0.7232], ["O", 0.8171, 0.6694, 0.9626], ["O", 0.6426, 0.8209, 0.9046], ["Mg", 0.4462, 0.2457, 0.7424], ["O", 0.0683, 0.1051, 0.7779], ["O", 0.5393, 0.098, 0.8102], ["O", 0.8658, 0.2247, 0.7211], ["Ta", 0.1584, 0.6806, 0.6877], ["Ta", 0.6756, 0.6857, 0.9342], ["Ta", 0.2373, 0.737, 0.8073], ["O", 0.2017, 0.3592, 0.663], ["O", 0.4658, 0.4113, 0.7173], ["O", 0.5178, 0.5199, 0.9631], ["O", 0.3367, 0.6743, 0.9606]]}, "structure_after_r2scan": {"lattice_angstrom": [[9.228, 5.328, 0.0], [-9.228, 5.328, 0.0], [0.0, 0.0, 43.873]], "sites_fractional": [["Si", 0.0017, 0.5011, 0.6241], ["Si", 0.1652, 0.8342, 0.6235], ["Si", 0.9981, 0.9976, 0.627], ["Si", 0.1714, 0.3333, 0.626], ["Si", 0.3322, 0.6664, 0.6224], ["Si", 0.3323, 0.1649, 0.627], ["Si", 0.498, 0.4999, 0.6251], ["Si", 0.6663, 0.8318, 0.6236], ["Si", 0.5006, 0.9999, 0.6236], ["Si", 0.6645, 0.3298, 0.6245], ["Si", 0.8313, 0.6646, 0.626], ["Si", 0.8305, 0.1656, 0.6246], ["C", 0.1666, 0.6676, 0.6094], ["C", 0.3335, 0.9996, 0.6106], ["C", 0.1658, 0.1652, 0.6117], ["C", 0.3333, 0.5003, 0.6101], ["C", 0.5, 0.8329, 0.6098], ["C", 0.4991, 0.3335, 0.6113], ["C", 0.6657, 0.6652, 0.6106], ["C", 0.8324, 0.9998, 0.6109], ["C", 0.6653, 0.1657, 0.6096], ["C", 0.8326, 0.4982, 0.6111], ["C", 0.9978, 0.8313, 0.6108], ["C", 0.0019, 0.3327, 0.6119], ["Si", 0.1665, 0.6669, 0.5667], ["Si", 0.3333, 0.0002, 0.5674], ["Si", 0.1663, 0.1662, 0.5683], ["Si", 0.3334, 0.4996, 0.5672], ["Si", 0.5001, 0.8334, 0.5668], ["Si", 0.4996, 0.3333, 0.5679], ["Si", 0.6665, 0.6661, 0.5675], ["Si", 0.8335, 0.0, 0.5677], ["Si", 0.6661, 0.1665, 0.567], ["Si", 0.8331, 0.4998, 0.5677], ["Si", 0.9994, 0.8329, 0.5677], ["Si", 0.0006, 0.3328, 0.5679], ["C", 0.1667, 0.5, 0.553], ["C", 0.3333, 0.8333, 0.553], ["C", 0.1667, 1.0, 0.553], ["C", 0.3333, 0.3333, 0.553], ["C", 0.5, 0.6667, 0.553], ["C", 0.5, 0.1667, 0.553], ["C", 0.6667, 0.5, 0.553], ["C", 0.8333, 0.8333, 0.553], ["C", 0.6667, 1.0, 0.553], ["C", 0.8333, 0.3333, 0.553], ["C", 0.0, 0.6667, 0.553], ["C", 0.0, 0.1667, 0.553], ["Si", 0.1667, 0.5, 0.5099], ["Si", 0.3333, 0.8333, 0.5099], ["Si", 0.1667, 1.0, 0.5099], ["Si", 0.3333, 0.3333, 0.5099], ["Si", 0.5, 0.6667, 0.5099], ["Si", 0.5, 0.1667, 0.5099], ["Si", 0.6667, 0.5, 0.5099], ["Si", 0.8333, 0.8333, 0.5099], ["Si", 0.6667, 1.0, 0.5099], ["Si", 0.8333, 0.3333, 0.5099], ["Si", 0.0, 0.6667, 0.5099], ["Si", 0.0, 0.1667, 0.5099], ["C", 0.1667, 0.6667, 0.4955], ["C", 0.3333, 0.0, 0.4955], ["C", 0.1667, 0.1667, 0.4955], ["C", 0.3333, 0.5, 0.4955], ["C", 0.5, 0.8333, 0.4955], ["C", 0.5, 0.3333, 0.4955], ["C", 0.6667, 0.6667, 0.4955], ["C", 0.8333, 0.0, 0.4955], ["C", 0.6667, 0.1667, 0.4955], ["C", 0.8333, 0.5, 0.4955], ["C", 0.0, 0.8333, 0.4955], ["C", 0.0, 0.3333, 0.4955], ["Si", 0.1667, 0.6667, 0.4524], ["Si", 0.3333, 0.0, 0.4524], ["Si", 0.1667, 0.1667, 0.4524], ["Si", 0.3333, 0.5, 0.4524], ["Si", 0.5, 0.8333, 0.4524], ["Si", 0.5, 0.3333, 0.4524], ["Si", 0.6667, 0.6667, 0.4524], ["Si", 0.8333, 0.0, 0.4524], ["Si", 0.6667, 0.1667, 0.4524], ["Si", 0.8333, 0.5, 0.4524], ["Si", 0.0, 0.8333, 0.4524], ["Si", 0.0, 0.3333, 0.4524], ["C", 1.0, 0.5, 0.4382], ["C", 0.1667, 0.8333, 0.4382], ["C", 0.0, 0.0, 0.4382], ["C", 0.1667, 0.3333, 0.4382], ["C", 0.3333, 0.6667, 0.4382], ["C", 0.3333, 0.1667, 0.4382], ["C", 0.5, 0.5, 0.4382], ["C", 0.6667, 0.8333, 0.4382], ["C", 0.5, 1.0, 0.4382], ["C", 0.6667, 0.3333, 0.4382], ["C", 0.8333, 0.6667, 0.4382], ["C", 0.8333, 0.1667, 0.4382], ["Si", 1.0, 0.5, 0.3951], ["Si", 0.1667, 0.8333, 0.3951], ["Si", 0.0, 0.0, 0.3951], ["Si", 0.1667, 0.3333, 0.3951], ["Si", 0.3333, 0.6667, 0.3951], ["Si", 0.3333, 0.1667, 0.3951], ["Si", 0.5, 0.5, 0.3951], ["Si", 0.6667, 0.8333, 0.3951], ["Si", 0.5, 1.0, 0.3951], ["Si", 0.6667, 0.3333, 0.3951], ["Si", 0.8333, 0.6667, 0.3951], ["Si", 0.8333, 0.1667, 0.3951], ["C", 0.1667, 0.6667, 0.3807], ["C", 0.3333, 0.0, 0.3807], ["C", 0.1667, 0.1667, 0.3807], ["C", 0.3333, 0.5, 0.3807], ["C", 0.5, 0.8333, 0.3807], ["C", 0.5, 0.3333, 0.3807], ["C", 0.6667, 0.6667, 0.3807], ["C", 0.8333, 0.0, 0.3807], ["C", 0.6667, 0.1667, 0.3807], ["C", 0.8333, 0.5, 0.3807], ["C", 0.0, 0.8333, 0.3807], ["C", 0.0, 0.3333, 0.3807], ["H", 0.1667, 0.6667, 0.3563], ["H", 0.3333, 0.0, 0.3563], ["H", 0.1667, 0.1667, 0.3563], ["H", 0.3333, 0.5, 0.3563], ["H", 0.5, 0.8333, 0.3563], ["H", 0.5, 0.3333, 0.3563], ["H", 0.6667, 0.6667, 0.3563], ["H", 0.8333, 0.0, 0.3563], ["H", 0.6667, 0.1667, 0.3563], ["H", 0.8333, 0.5, 0.3563], ["H", 0.0, 0.8333, 0.3563], ["H", 0.0, 0.3333, 0.3563], ["Si", 0.9992, 0.5006, 0.0003], ["Si", 0.1626, 0.8306, 0.9995], ["Si", 1.0, 0.0021, 0.9989], ["Si", 0.171, 0.3359, 0.9989], ["Si", 0.3333, 0.6678, 0.9989], ["Si", 0.3343, 0.1659, 0.9997], ["Si", 0.504, 0.5043, 0.0002], ["Si", 0.6628, 0.8312, 0.9999], ["Si", 0.5016, 0.9985, 0.0008], ["Si", 0.6688, 0.3312, 0.9999], ["Si", 0.83, 0.6661, 0.0017], ["Si", 0.8357, 0.1691, 0.9998], ["C", 0.1662, 0.6664, 0.0139], ["C", 0.3323, 0.9985, 0.0138], ["C", 0.1678, 0.1678, 0.0136], ["C", 0.3354, 0.5017, 0.0136], ["C", 0.4989, 0.8315, 0.0146], ["C", 0.5017, 0.334, 0.0132], ["C", 0.6666, 0.6685, 0.0153], ["C", 0.832, 0.9997, 0.0129], ["C", 0.6686, 0.1667, 0.0147], ["C", 0.8327, 0.4996, 0.0143], ["C", 0.998, 0.8343, 0.0141], ["C", 0.003, 0.3351, 0.0139], ["Si", 0.1668, 0.6666, 0.0571], ["Si", 0.3327, 0.9995, 0.057], ["Si", 0.1668, 0.1669, 0.057], ["Si", 0.3335, 0.5003, 0.057], ["Si", 0.4996, 0.8325, 0.0574], ["Si", 0.5002, 0.3332, 0.057], ["Si", 0.6664, 0.6671, 0.0578], ["Si", 0.8329, 0.9997, 0.0568], ["Si", 0.6673, 0.1667, 0.0574], ["Si", 0.8332, 0.4996, 0.0575], ["Si", 0.9997, 0.8339, 0.0572], ["Si", 0.0009, 0.3338, 0.0571], ["C", 0.1667, 0.5, 0.0716], ["C", 0.3333, 0.8333, 0.0716], ["C", 0.1667, 1.0, 0.0716], ["C", 0.3333, 0.3333, 0.0716], ["C", 0.5, 0.6667, 0.0716], ["C", 0.5, 0.1667, 0.0716], ["C", 0.6667, 0.5, 0.0716], ["C", 0.8333, 0.8333, 0.0716], ["C", 0.6667, 1.0, 0.0716], ["C", 0.8333, 0.3333, 0.0716], ["C", 0.0, 0.6667, 0.0716], ["C", 0.0, 0.1667, 0.0716], ["Si", 0.1667, 0.5, 0.1148], ["Si", 0.3333, 0.8333, 0.1148], ["Si", 0.1667, 1.0, 0.1148], ["Si", 0.3333, 0.3333, 0.1148], ["Si", 0.5, 0.6667, 0.1148], ["Si", 0.5, 0.1667, 0.1148], ["Si", 0.6667, 0.5, 0.1148], ["Si", 0.8333, 0.8333, 0.1148], ["Si", 0.6667, 1.0, 0.1148], ["Si", 0.8333, 0.3333, 0.1148], ["Si", 0.0, 0.6667, 0.1148], ["Si", 0.0, 0.1667, 0.1148], ["C", 0.1667, 0.6667, 0.1292], ["C", 0.3333, 0.0, 0.1292], ["C", 0.1667, 0.1667, 0.1292], ["C", 0.3333, 0.5, 0.1292], ["C", 0.5, 0.8333, 0.1292], ["C", 0.5, 0.3333, 0.1292], ["C", 0.6667, 0.6667, 0.1292], ["C", 0.8333, 0.0, 0.1292], ["C", 0.6667, 0.1667, 0.1292], ["C", 0.8333, 0.5, 0.1292], ["C", 0.0, 0.8333, 0.1292], ["C", 0.0, 0.3333, 0.1292], ["Si", 0.1667, 0.6667, 0.1722], ["Si", 0.3333, 0.0, 0.1722], ["Si", 0.1667, 0.1667, 0.1722], ["Si", 0.3333, 0.5, 0.1722], ["Si", 0.5, 0.8333, 0.1722], ["Si", 0.5, 0.3333, 0.1722], ["Si", 0.6667, 0.6667, 0.1722], ["Si", 0.8333, 0.0, 0.1722], ["Si", 0.6667, 0.1667, 0.1722], ["Si", 0.8333, 0.5, 0.1722], ["Si", 0.0, 0.8333, 0.1722], ["Si", 0.0, 0.3333, 0.1722], ["C", 1.0, 0.5, 0.1864], ["C", 0.1667, 0.8333, 0.1864], ["C", 0.0, 0.0, 0.1864], ["C", 0.1667, 0.3333, 0.1864], ["C", 0.3333, 0.6667, 0.1864], ["C", 0.3333, 0.1667, 0.1864], ["C", 0.5, 0.5, 0.1864], ["C", 0.6667, 0.8333, 0.1864], ["C", 0.5, 1.0, 0.1864], ["C", 0.6667, 0.3333, 0.1864], ["C", 0.8333, 0.6667, 0.1864], ["C", 0.8333, 0.1667, 0.1864], ["Si", 1.0, 0.5, 0.2296], ["Si", 0.1667, 0.8333, 0.2296], ["Si", 0.0, 0.0, 0.2296], ["Si", 0.1667, 0.3333, 0.2296], ["Si", 0.3333, 0.6667, 0.2296], ["Si", 0.3333, 0.1667, 0.2296], ["Si", 0.5, 0.5, 0.2296], ["Si", 0.6667, 0.8333, 0.2296], ["Si", 0.5, 1.0, 0.2296], ["Si", 0.6667, 0.3333, 0.2296], ["Si", 0.8333, 0.6667, 0.2296], ["Si", 0.8333, 0.1667, 0.2296], ["C", 0.1667, 0.6667, 0.2439], ["C", 0.3333, 0.0, 0.2439], ["C", 0.1667, 0.1667, 0.2439], ["C", 0.3333, 0.5, 0.2439], ["C", 0.5, 0.8333, 0.2439], ["C", 0.5, 0.3333, 0.2439], ["C", 0.6667, 0.6667, 0.2439], ["C", 0.8333, 0.0, 0.2439], ["C", 0.6667, 0.1667, 0.2439], ["C", 0.8333, 0.5, 0.2439], ["C", 0.0, 0.8333, 0.2439], ["C", 0.0, 0.3333, 0.2439], ["H", 0.1667, 0.6667, 0.2683], ["H", 0.3333, 0.0, 0.2683], ["H", 0.1667, 0.1667, 0.2683], ["H", 0.3333, 0.5, 0.2683], ["H", 0.5, 0.8333, 0.2683], ["H", 0.5, 0.3333, 0.2683], ["H", 0.6667, 0.6667, 0.2683], ["H", 0.8333, 0.0, 0.2683], ["H", 0.6667, 0.1667, 0.2683], ["H", 0.8333, 0.5, 0.2683], ["H", 0.0, 0.8333, 0.2683], ["H", 0.0, 0.3333, 0.2683], ["O", 0.3836, 0.9527, 0.9129], ["O", 0.8656, 0.7315, 0.912], ["Mg", 0.7959, 0.0287, 0.7416], ["Mg", 0.6645, 0.4897, 0.6881], ["O", 0.9277, 0.9666, 0.7261], ["Mg", 0.1647, 0.9957, 0.943], ["O", 0.1803, 0.3426, 0.9608], ["Ta", 0.9893, 0.7441, 0.8203], ["O", 0.8432, 0.6866, 0.7896], ["O", 0.3947, 0.284, 0.7938], ["O", 0.7861, 0.3854, 0.8211], ["Ta", 0.6547, 0.9984, 0.8107], ["O", 0.5241, 0.5785, 0.7784], ["O", 0.0239, 0.5247, 0.6613], ["O", 0.2636, 0.0633, 0.7305], ["O", 0.8529, 0.1854, 0.9623], ["O", 0.984, 0.9819, 0.663], ["O", 0.3357, 0.1577, 0.6631], ["O", 0.51, 0.9959, 0.9644], ["Ta", 0.3683, 0.4359, 0.8138], ["O", 0.3459, 0.7811, 0.7705], ["O", 0.3065, 0.0696, 0.8587], ["O", 0.0079, 0.3509, 0.9128], ["O", 0.1749, 0.5077, 0.7085], ["O", 0.2595, 0.7812, 0.8508], ["Mg", 0.8561, 0.8269, 0.6894], ["O", 0.7052, 0.9605, 0.8506], ["Mg", 0.2031, 0.0781, 0.8165], ["Mg", 0.5788, 0.2886, 0.8103], ["Ta", 0.8185, 0.3148, 0.9317], ["O", 0.9403, 0.6424, 0.8572], ["O", 0.2566, 0.5226, 0.8031], ["O", 0.8157, 0.6566, 0.6631], ["Mg", 0.0906, 0.2758, 0.8751], ["O", 0.5357, 0.1564, 0.7144], ["O", 0.4922, 0.5024, 0.6633], ["O", 0.0092, 0.9172, 0.8408], ["Ta", 0.1171, 0.1006, 0.7392], ["Ta", 0.9836, 0.4268, 0.7272], ["O", 0.8313, 0.4697, 0.9071], ["O", 0.6636, 0.9086, 0.7736], ["O", 0.3366, 0.1644, 0.9616], ["Ta", 0.9098, 0.8862, 0.8822], ["O", 0.6819, 0.163, 0.912], ["Mg", 0.3488, 0.0285, 0.6913], ["Mg", 0.5062, 0.1366, 0.937], ["O", 0.1688, 0.829, 0.6618], ["O", 0.3334, 0.6757, 0.6608], ["Mg", 0.1657, 0.5149, 0.9392], ["Ta", 0.2347, 0.8563, 0.8872], ["Mg", 0.9985, 0.5126, 0.8799], ["Ta", 0.9425, 0.3742, 0.812], ["Ta", 0.3375, 0.4451, 0.6965], ["O", 0.3384, 0.834, 0.7056], ["Ta", 0.5746, 0.7601, 0.8641], ["Ta", 0.5077, 0.8298, 0.6883], ["Mg", 0.4875, 0.7291, 0.7586], ["O", 0.4797, 0.7964, 0.824], ["Ta", 0.6893, 0.5786, 0.7619], ["O", 0.1784, 0.8666, 0.8044], ["Mg", 0.7222, 0.5363, 0.8757], ["O", 0.6449, 0.9807, 0.7115], ["O", 0.5462, 0.3736, 0.8493], ["O", 0.7442, 0.7291, 0.8571], ["O", 0.6501, 0.8232, 0.6617], ["O", 0.5768, 0.5472, 0.9056], ["O", 0.1352, 0.6714, 0.9075], ["O", 0.6466, 0.8117, 0.9619], ["O", 0.9928, 0.5012, 0.9623], ["O", 0.4708, 0.2564, 0.9095], ["O", 0.1065, 0.9243, 0.9002], ["Mg", 0.0056, 0.1736, 0.937], ["O", 0.6768, 0.3175, 0.9622], ["O", 0.6618, 0.3193, 0.6622], ["O", 0.0091, 0.0155, 0.9613], ["O", 0.2356, 0.2794, 0.8399], ["O", 0.6462, 0.3907, 0.7658], ["O", 0.7387, 0.6527, 0.7232], ["O", 0.0348, 0.635, 0.7201], ["O", 0.0585, 0.6008, 0.8088], ["O", 0.4648, 0.5661, 0.845], ["O", 0.9714, 0.0773, 0.8932], ["O", 0.5095, 0.9957, 0.662], ["O", 0.4602, 0.6597, 0.7134], ["O", 0.8465, 0.1683, 0.8041], ["Mg", 0.9783, 0.6606, 0.9379], ["Ta", 0.3815, 0.2567, 0.8741], ["O", 0.802, 0.3999, 0.7101], ["O", 0.0279, 0.3891, 0.8504], ["O", 0.2594, 0.3047, 0.8995], ["O", 0.8126, 0.1713, 0.6615], ["O", 0.9937, 0.4129, 0.7681], ["Ta", 0.7046, 0.2027, 0.6933], ["Mg", 0.3803, 0.3531, 0.9371], ["Mg", 0.4739, 0.8392, 0.9361], ["O", 0.4507, 0.7435, 0.8947], ["O", 0.1416, 0.8241, 0.9625], ["O", 0.1968, 0.293, 0.725], ["O", 0.8154, 0.6577, 0.9641], ["O", 0.7183, 0.8402, 0.9038], ["Mg", 0.4585, 0.2451, 0.7434], ["O", 0.1005, 0.0988, 0.7802], ["O", 0.552, 0.0913, 0.8079], ["O", 0.8715, 0.2206, 0.7215], ["Ta", 0.1617, 0.6785, 0.6876], ["Ta", 0.6846, 0.6839, 0.9346], ["Ta", 0.2735, 0.7258, 0.8082], ["O", 0.2042, 0.3536, 0.6632], ["O", 0.471, 0.4021, 0.7162], ["O", 0.5195, 0.5171, 0.9626], ["O", 0.3304, 0.669, 0.9615]]}, "definitions": "The barrier for holes is the channel's valence edge less the insulator's, and that for electrons is the insulator's conduction edge less the channel's. By our own rule, the glass's valence edge passes over one filled level for every 20 anions, which in oxides usually puts it 0.2 to 0.7 eV under the highest, and with nitrogen can put it further. Its conduction edge passes over up to as many empty levels that are spread over fewer than ten atoms.", "run_times": ["r²SCAN and HSE06 on the channel's crystal (8 atoms): 8 s on 16 vCPUs (Intel Xeon).", "melt, quench and vibrations of the glass with PET-MAD, 6 runs (110 atoms): 1,496 to 3,610 s each on 4 vCPUs (AMD EPYC).", "r²SCAN relaxation of the glass in the DFT code, 6 runs (110 atoms): 138 to 618 s each on 16 vCPUs (AMD EPYC, Intel Xeon).", "levels of the glass in the DFT code, once with HSE06 and twice with dielectric-dependent PBE0, 6 runs (110 atoms): 251 to 332 s each on 16 vCPUs (AMD EPYC).", "melt and quench of the insulator on the channel with PET-MAD, 10 runs (279 atoms): 734 to 1,786 s each on 16 vCPUs (AMD EPYC, Intel Xeon).", "r²SCAN relaxation of the stack in the DFT code, 10 runs (375 atoms): 192 to 468 s each on 16 vCPUs (AMD EPYC, Intel Xeon)."]}